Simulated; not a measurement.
{"formula": "YHfN2", "space_group": "R-3m", "property": "orbital make-up of the electronic states", "method": {"name": "r²SCAN, with Löwdin's projections of the states", "program": "our DFT code", "known_error": "In our tests on 61 crystals, our DFT code and VASP agreed within 0.05 eV on a centre and 1 point on a share nine times in ten, but another choice of orbitals often changes a share by 10 to 60% of itself, and typically moves a centre by 0.1 eV, or by 0.3 for an early metal's d and 0.7 for a metal's p."}, "notes": ["Our DFT code projects the states on free atoms' orbitals, made orthogonal by Löwdin's method, and our own script averages over energy, so counts and shares are approximate.", "A shell's centre is the mean energy of the middle 80% of its filled states, over all its element's atoms, and its marks are the means around their 10% and 90% points. Its count includes its share of the bonds, so a formally empty shell has one too.", "What a shell has below the lowest energy that is counted, as in the 2s bands of N, O and F, is left out, so its count can be short.", "Energies are from the Fermi level, and states are counted down to −12 eV. A shell may have gaps between its marks, so its centre is a mean and needn't be a level. Weight in a distant band can pull a mark far out, and the centre too.", "Densities of states are of both spins, and are converged to about 5%, except beside narrow peaks and in dips. Those at the Fermi level are averaged over about 0.1 eV, so beside a steep edge they take in its tail.", "The rest of the states lies in shells that aren't named, such as most elements' outer s, or in no orbital, as between the atoms. Most metals' empty p shells aren't projected on, so their neighbours' counts and shares take in part of that weight.", "The d shell of Y is wide enough to take in part of the neighbours' states, so its weight in the filled states and at the Fermi level can be too high.", "These states are calculated without spin–orbit coupling, which would split Hf 5d."], "values": {"filled_shells": {"Y 4d": {"electrons_per_atom": 1.7, "centre_eV": -3.99, "lower_mark_eV": -6.3, "upper_mark_eV": -0.6}, "Hf 5d": {"electrons_per_atom": 2.2, "centre_eV": -4.6, "lower_mark_eV": -6.5, "upper_mark_eV": -0.9}, "N 2p": {"electrons_per_atom": 4.1, "centre_eV": -4.74, "lower_mark_eV": -6.3, "upper_mark_eV": -3.4}}, "states_at_the_fermi_level_per_eV_per_atom": 0.21, "mean_states_per_eV_per_atom_in_ranges_from_the_fermi_level": {"−1.5 to 0 eV": 0.14, "−0.3 to 0 eV": 0.21, "0 to 0.3 eV": 0.22, "0 to 1.5 eV": 0.3}, "shares_at_the_fermi_level_percent": {"Hf 5d": 41, "Y 4d": 38, "N 2p": 17, "the rest": 3}, "states_at_the_fermi_level_per_eV_per_atom_of_its_element": {"Y 4d": 0.32, "Hf 5d": 0.35, "N 2p": 0.073}}, "structure": {"cell": {"a": 3.297, "c": 16.414}, "sites": [["Y", "3a", 0, 0, 0], ["Hf", "3b", 0, 0, 0.5], ["N", "6c", 0, 0, 0.2418]], "relaxed_in": "r²SCAN", "starting_structure": "a calculated one from the Alexandria database"}, "ground_state": {"method": "r²SCAN", "program": "our DFT code", "energy_above_hull_meV_per_atom": 0, "magnetic_order": "none"}, "notes_on_the_results": {"notes": ["Within 1.5 eV of the Fermi level the density of states, per eV and atom and averaged over about 0.1 eV, is highest (0.39) at +1.45 eV. Within 1.5 eV of the Fermi level it is lowest (0.075) at the lower end of that range."]}, "run_times": {"this_property": ["Our DFT code, r²SCAN single point with density of states (4 atoms, 13×13×13 k-mesh, 23×23×23 k-mesh for the density of states): 11 s on 16 vCPUs (AMD EPYC)."]}}